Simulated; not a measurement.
{"formula": "In3GaO6", "space_group": "R-3", "property": "point defect", "of": {"defect": "Ce on In's site"}, "method": {"name": "r²SCAN supercell at one k-point, searched from several starting structures in PBEsol, corrected for its size, and set against HSE06's band edges", "program": "VASP 6.6.1, with our DFT code for the band edges and the permittivity, and pydefect 0.10.1 for the correction", "known_error": "Levels of a 4f shell weren't checked against measurement, but in r²SCAN Eu's lay 1.1 and 2.9 eV nearer the valence band, in two crystals, than an empirical model of spectra puts them; formation energies were 0.5 eV off for Schottky and Frenkel pairs, nearly all in halides, and a like calculation of neutral oxygen vacancies was 0.8 eV off."}, "notes": ["Charges from +1 to −1 were calculated, in a supercell of 80 atoms whose images lie 10.6 Å apart. There, at one mean-value k-point, away from Γ, VASP relaxed eight defect structures with PBEsol, and then, with r²SCAN, the best at each charge that the defect held. A relaxation stops, often at its first step in the second functional, once it is predicted to gain under 4 meV more in the first or 8 meV in the second, and that gain is counted. One that runs out of steps may have up to 50 meV left. The size correction (after Kumagai and Oba) uses a static permittivity of 10.4 to 11.8 by axis.", "The remaining notes are on the crystal's structure and ground state.", "The gap of an oxide of Zn, Cd, In or tetravalent Sn in r²SCAN is often half the real one."], "caution": "Some of these results are doubtful; see the notes after them.", "structure": {"cell": {"a": 8.94, "c": 10.578}, "sites": [["In", "18f", 0.0426, 0.2667, 0.2067], ["Ga", "3a", 0, 0, 0], ["Ga", "3b", 0, 0, 0.5], ["O", "18f", 0.0241, 0.2036, 0.4026], ["O", "18f", 0.0268, 0.185, 0.883]], "relaxed_in": "r²SCAN", "starting_structure": "a calculated one from the Alexandria database"}, "values": {"host_band_gap_eV": 3.0, "stable_charges": [1, 0], "further_charges_may_be_stable": true, "transition_levels": [{"charges": "+1/0", "above_valence_band_eV": 2.08, "below_conduction_band_eV": 0.91, "kind": "electron localised at the defect"}], "formation_energy_with_fermi_level_at_valence_band_top_eV": {"+1": -2.1, "0": -0.02}, "formation_energy_with_fermi_level_in_mid_gap_eV": -0.6, "growth_for_these_energies": {"favours_the_defect": "most", "chemical_potentials_from_elements_at_0_K_eV": {"Ce": -5.02, "In": -0.03}, "in_equilibrium_with": ["the phases into which the crystal would decompose, in its place", "solid InGaO₃ from the Materials Project", "solid CeO₂ from the Materials Project", "solid InO from Alexandria"]}, "unpaired_electrons": {"+1": 0, "0": 1}, "capture_of_a_carrier": {"charge_before": 0, "captures": "hole", "zero_phonon_line_eV": 2.08, "relaxation_energy_eV": 0.65, "mean_phonon_energy_meV": 67, "huang_rhys_factor": 9.6, "classical_barrier_to_nonradiative_capture_eV": 0.79, "emission_peak_if_radiative_eV": 1.43, "emission_width_at_300_K_eV": 0.53}}, "ground_state": {"method": "r²SCAN", "program": "our DFT code", "energy_above_hull_meV_per_atom": 20, "magnetic_order": "none"}, "notes_on_the_results": {"notes": ["Aligned by the mean electrostatic potential, HSE06's valence-band top lies 0.74 eV below r²SCAN's, and its conduction-band bottom 0.22 eV above r²SCAN's, whose gap is 2.03 eV with the supercell's settings. Unless it is said below, a deep level stays put while those edges move, so its depth changes by that edge's shift.", "At the level (+1/0) the electron is localised on a single Ce (one with 6 O neighbours). Its energy is taken from the orbital that it fills, in the distorted cell with that orbital empty, since r²SCAN would spread it out, and moves with the conduction-band bottom from r²SCAN to HSE06. It isn't known whether the defect can turn negative, since no starting structure put a second electron into the first one's distortion.", "At a charge of +1, it has 6 O at 2.20 to 2.31 Å, where In had 6 O at 2.13 to 2.25 Å. At a charge of 0 the defect has the localised electron. 99% of its orbital is on one Ce. The Ce's 6 bonds to O, of 2.20 to 2.31 Å, lengthen by between 0.04 and 0.07 Å.", "These energies put the crystal 20 meV per atom above its competing phases of other formulas, which is within the functional's error, so it is taken as level with them, which narrows the chemical potentials' range or fixes them.", "At a charge of 0 the defect can capture a hole from the valence-band top, which frees 2.08 eV. The atoms then move, by 1.1 amu^½ Å in mass-weighted distance, and give 0.65 eV to phonons, so the emission peaks at 1.43 eV. Of that relaxation, 0.29 eV is the correction for the cell's size, mostly for the ions' polarisation beyond it. The motion and its forces are only those within the cell. By the forces that set off that motion, the phonons' mean energy is 67 meV, and so the Huang–Rhys factor is 9.6. That makes the band 0.49 eV wide at half its height in the cold, and 0.53 eV at 300 K. The two states' parabolas cross 0.79 eV up, which is the classical barrier to capture without light. Any error in HSE06's gap passes into these energies. Stiff modes rule the phonons' mean energy, so the Huang–Rhys factor is a lower bound. This isn't the light of a transition within Ce's own d or f shells, which wasn't calculated. The hole is taken from its band's edge, though by this method it first traps itself in this crystal, by 0.37 eV, which would lower the zero-phonon line by as much. In our tests in GaN, this method's emission peaks were 0.15 to 0.9 eV too low.", "Where Ce has a partly filled d or f shell, its levels are less sure, since r²SCAN misplaces such a shell. Spin–orbit coupling is left out, though it is strong in the f shell of Ce. At a charge of −1 the extra electrons spread widely from each of the search's usual starting structures that settled in PBEsol, whose conduction band lies too low. So four distorted starting structures were relaxed again at a k-point where that band lies 1.37 eV higher. None gave a settled structure with those electrons localised in the gap. A DX centre isn't ruled out.", "O₂ is taken as no richer than at 1000 K and 1 bar, and all else is at 0 K. With the Fermi level less than 2.10 eV above the valence-band top its energy is below zero, so it would form until it had pushed the Fermi level back. When neutral it costs about nothing, so it mixes freely with the host.", "Only the nearest neighbours are listed, so longer bonds may be left out. HSE06 often makes so wide a gap too narrow, by a few tenths of an eV or, in the widest, by over 2 eV, so levels may lie further from one edge or both than is given, and one just inside the true gap may be missed. The edges' error also passes into the formation energies of charged states, and of those with a shallow or localised carrier."]}, "run_times": {"this_property": ["Our DFT code, r²SCAN single point (20 atoms, 54 k-points): 14 s on 4 vCPUs (Intel Xeon).", "Our DFT code, HSE06 single point with band energies (20 atoms, 54 k-points, bands at 2 k-points): 84 s on 16 vCPUs (AMD EPYC).", "Our DFT code, r²SCAN single point with band energies (20 atoms, 81 k-points, bands at 4 k-points): 14 s on 4 vCPUs (AMD EPYC).", "Our DFT code, r²SCAN DFPT Γ-point phonons, permittivity and Born charges with their ground state (20 atoms, 54 k-points, further k-points of its own for the field's response): 79 s on 16 vCPUs (AMD EPYC).", "pydefect, finite-size charge corrections, 13 runs: 2 to 3 s each on 4 vCPUs (AMD EPYC), summing to 28 s.", "Its runs, timed or not, include those on the perfect crystal, and any on an element, but not those behind its hull of competing phases."]}}